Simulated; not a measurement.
{"formula": "Bi3AsS6", "space_group": "Cmc2_1", "property": "band gap under pressure", "method": {"name": "r²SCAN+rVV10, from cells of slightly less and more volume with the shape and atoms relaxed, at 0 K", "program": "dft", "known_error": "In our tests of r²SCAN on nine mostly stiff crystals without moments, the gap's dE/d ln V was on average 1.0 eV from the measured one and its dE/dP 7 meV per GPa, though a soft crystal's error per GPa can be many times that."}, "notes": ["The slopes leave out spin–orbit coupling, which can change them.", "The remaining notes are on the crystal's structure and ground state.", "Without spin–orbit coupling, the gap in r²SCAN+rVV10 of a compound of Pb, Bi or Po can be far wider than the real one, as it is in PbTe and Bi₂Te₃.", "With spin–orbit coupling a gap in r²SCAN+rVV10 is usually too narrow, so it needn't be nearer the real one than the gap without."], "caution": "Some of these results are doubtful; see the notes after them.", "values": {"gap_slope_with_pressure_meV_per_GPa": -77.9, "gap_slope_with_log_volume_eV": 2.53, "least_direct_gap_slope_with_log_volume_eV": 3.47, "hydrostatic_bulk_modulus_GPa": 32.5}, "structure": {"cell": {"a": 10.864, "b": 13.618, "c": 6.904}, "sites": [["Bi", "4a", 0, 0.1069, 0], ["Bi", "8b", 0.192, 0.3888, 0.025], ["As", "4a", 0, 0.3324, 0.5966], ["S", "4a", 0, 0.2688, 0.2079], ["S", "4a", 0, 0.4721, 0.8176], ["S", "8b", 0.1556, 0.2451, 0.7356], ["S", "8b", 0.169, 0.0266, 0.2393]], "relaxed_in": "r²SCAN+rVV10", "starting_structure": "a calculated one from the Alexandria database"}, "ground_state": {"method": "r²SCAN+rVV10", "program": "dft", "energy_above_hull_meV_per_atom": 89, "band_gap_eV": 1.58, "band_gap_with_spin_orbit_eV": 1.1, "magnetic_order": "none"}, "notes_on_the_results": {"notes": ["With 2% less and more volume (steps of 0.02 in ln V), and the shape and atoms relaxed, the pressure changes by +0.65 and −0.65 GPa, which is a bulk modulus of 32.5 GPa. Each 1% of volume changes a by 0.17%, b by 0.11% and c by 0.72%.", "The r²SCAN+rVV10 gap changes by −54 meV when squeezed and by +48 meV when stretched, so dE/d ln V is 2.53 eV and dE/dP is −77.9 meV per GPa.", "The least direct gap changes by −73 meV when squeezed and by +66 meV when stretched, so its dE/d ln V is 3.47 eV and its dE/dP is −106.5 meV per GPa.", "Its elastic constants didn't settle whether the structure is mechanically stable, and these results are for it with its symmetry kept."]}, "run_times": {"this_property": ["r²SCAN+rVV10 relaxation in a fixed cell, 8 runs (20 atoms, 90 k-points): from 30 s (3 steps) to 91 s (6 steps) on 16 vCPUs (AMD EPYC), summing to 7.2 min.", "r²SCAN+rVV10 single point with band energies, 3 runs (20 atoms, 24 k-points): from 16 s (bands at 29 k-points) to 17 s (bands at 34 k-points) on 16 vCPUs (AMD EPYC), summing to 50 s.", "Together these used 2.1 vCPU-hours."]}}